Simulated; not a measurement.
{"title": "Later ligand exchange, on hydroxylated rutile SnO₂(110), with 4.7 terminal OH and 4.7 bridging OH per nm²: first GaEt₃ binds at O–H and loses Et as C₂H₆; and in this step the grafted group loses Et as C₂H₆ to another O–H", "sort": "later ligand exchange", "process": "Steps of this sort occur in a precursor's half-cycle of atomic layer deposition. These molecules and this surface are one of many combinations that were calculated for comparison, and need not be a working process.", "equation": "O–H* + O–GaEt₂* → (O)₂GaEt* + C₂H₆", "notation": "A star marks what is bound to the surface. The atoms before a grafted atom count the surface's hydrogens that its ligands have taken, and it may be bonded to more. Et is ethyl.", "surface": "hydroxylated rutile SnO₂(110), with 4.7 terminal OH and 4.7 bridging OH per nm², carrying the product of O–H* + GaEt₃ → O–GaEt₂* + C₂H₆. Its Ga atom is bonded to one O and one OH of the face's own", "molecules": ["GaEt₃, triethylgallium (TEGa)", "C₂H₆, ethane"], "series": [{"series": "on several surfaces: first GaEt₃ binds at X–H and loses Et as C₂H₆; and in this step the grafted group loses Et as C₂H₆ to another X–H", "what_changes": "the surface", "here": "hydroxylated rutile SnO₂(110), with 4.7 terminal OH and 4.7 bridging OH per nm²"}, {"series": "on hydroxylated rutile SnO₂(110), with 4.7 terminal OH and 4.7 bridging OH per nm²: first GaL₃ binds at O–H and loses L as HL; and in this step the grafted group loses L as HL to another O–H", "what_changes": "the ligand L", "here": "Et"}, {"series": "on hydroxylated rutile SnO₂(110), with 4.7 terminal OH and 4.7 bridging OH per nm²: GaEt₃ loses one Et after another, the first as it arrives from the gas", "what_changes": "the number of ligands already lost", "here": 1}], "method": {"slab": "The slab was cut from the bulk crystal, with 4 trilayers, of which the lowest 2 are held. Water was split on it, at places that were sought with the learned potential PET-MAD and ranked in r²SCAN+rVV10. Its back has the same ending, which is held too. The cell has r²SCAN+rVV10's own lattice constants. Binding on this face changes with the number of layers. On the bare slab, split water is bound about 0.1 eV (6%) more weakly than with five or six. For this record DFT relaxed all but the 90 held atoms of the slab's 194 (GaSn₄₈C₄H₃₃O₁₀₈), in a periodic cell of 11.71 by 11.71 Å at 70° (1.29 nm²) that is 32.5 Å high.", "dft": "Plane-wave PAW DFT in our DFT code, with a cutoff of 540 eV (around which the plane waves fade out), the Γ point alone, Gaussian smearing of 0.01 eV and a dipole correction. Each gas is one molecule in a box, at the same cutoff. Structures were converged on r²SCAN+rVV10's own forces, to 0.03 eV/Å unless a doubt says otherwise, by our optimiser, in which a learned potential only chooses the next point. Each energy is then a single point with a search for lower electronic states, magnetic ones included. The values in HSE06-D3(BJ), rev-vdW-DF2 and RPBE are such single points on r²SCAN+rVV10's structures, and not those methods' own minima or saddles. RPBE has no dispersion term, so can put a state that dispersion binds, as it does a large adsorbed molecule, far too high.", "search": "Paths were searched with the potential PET-MAD (PET-MAD-S 1.6, learned from r²SCAN without spin), with D3(BJ) added. From 20 choices of reacting atoms it relaxed 288 poses with the bonds half made, tried to climb from 40 of them to saddles, and drove the bonds from 20 other starts, and found 39 paths, repeats included. The choices were of these sorts: at an OH bonded to one Ga and one Sn, with that group's own hydrogen; at an OH bonded to two Sn, with that group's own hydrogen; at an OH bonded to one Sn, with that group's own hydrogen; at an OH bonded to two Sn, with the proton of a neighbour, an OH bonded to one Sn; at an OH bonded to one Ga and one Sn, with the proton of a neighbour, an OH bonded to one Sn; at an OH bonded to one Sn, with the proton of a neighbour, an OH bonded to two Sn. A second learned potential made 187 further searches for saddles. The path that is given began as the second potential's proposal. 6 of the lowest paths were then tried in DFT. The record gives one that runs downhill from the gas if there is one, and otherwise the lowest, preferring those without side reactions. Each saddle has a negative curvature in DFT, and was followed down on both sides. A lower path, or another reaction altogether, may exist.", "zero_point_terms": "They are harmonic, from the vibrations of 20 atoms at and around the reacting bonds, with all the others held. Each is for r²SCAN+rVV10's own states, and needn't suit a method whose value is between others."}, "known_errors": ["This sort of step missed our check against measurements. Against 4 measured apparent activation energies, of silanes with silica's OH and of water with Al–CH₃, with zero-point terms added, r²SCAN+rVV10 was off by 0.27 eV on average (31% of their mean size), and too low in 2. On the same structures the error was 0.26 eV (30%) in HSE06-D3(BJ), 0.28 eV (33%) in rev-vdW-DF2, 0.48 eV (56%) in RPBE. Of 5 differences over 0.3 eV between those cases, r²SCAN+rVV10 had the right sign in 3, and was off by 0.45 eV (55%) on average. One reference was measured in supercritical CO₂, and one is our slope through two measured rates. No barrier of a metal precursor, or on a nitride, was checked. As a rough test of energies, one molecule's ligand exchanges in r²SCAN+rVV10 released this share of a whole cycle's measured heat, which includes the film's condensation: 72% for Al₂O₃.", "In 97 random steps of this kind, searched with one potential, a second search with twice the tries found a path more than 0.1 eV lower, or one with no barrier, in 16, where barriers averaged 0.9 eV. Three slower ones hadn't ended, and neither search can find a mechanism that wasn't among its routes.", "On our structures, mostly of non-metals, VASP's single points repeated 133 of r²SCAN+rVV10's barriers to 0.008 eV on average (1% of their mean size), and 159 reaction energies to 0.012 eV (1%). A finer k-mesh moved such values by under 0.01 eV on average (under 1%), and by 0.17 eV at most.", "Energies are electronic ones, extrapolated to no smearing, with no zero-point, thermal or entropy terms and no spin–orbit coupling. They hold for this slab and coverage, and the slab's size wasn't varied for this case."], "doubts": ["Some of these results are doubtful; see the notes after them."], "reacting_bonds": {"site_and_mechanism": "at an OH bonded to one Ga and one Sn, with the proton of a neighbour, an OH bonded to one Sn", "bonds_to_form": ["H178–C189"], "bonds_to_break": ["O171–H178", "Ga180–C189"], "pairs_that_the_search_drew_together": ["H174–O171"], "bonds_free_to_break_or_stay": ["O173–H174"]}, "outcome": "One saddle was found on the path.", "values": [{"quantity": "barrier", "definition": "The energy of the saddle less that of the surface before the step. The path itself starts 0.21 eV above the latter, and no barrier between those two was calculated.", "eV": null}, {"quantity": "reverse barrier", "definition": "The energy of the saddle less that of the path's end.", "eV": null}, {"quantity": "reaction energy", "definition": "The energy of the products apart less that of the surface before the step. It's negative where the step releases energy. The surface after was relaxed from this path's end, and may not be in its lowest form.", "eV": {"r²SCAN+rVV10": 0.65, "HSE06-D3(BJ)": 0.73, "rev-vdW-DF2": 0.49, "RPBE": -0.19}, "agreement": "The slab's 3 methods with dispersion agree on the sign, and span 0.24 eV, or 37% of r²SCAN+rVV10's value. RPBE, without dispersion, has the opposite sign to r²SCAN+rVV10.", "zero_point_term_to_add_eV": {"r²SCAN+rVV10": -0.07}}, {"quantity": "reaction energy to the lowest product found", "definition": "The same equation's energy, to the lowest product of a separate search over sites and conformers, which a learned potential proposed and DFT relaxed. No path to that product was calculated. This case's series take this value. Its route or site, before it relaxed: at an OH bonded to two Sn, with that group's own hydrogen. In it O160 is bonded to Sn150, Sn145 and Ga180; Ga180 is bonded to C182, O170, O173, O160 and O161.", "eV": {"r²SCAN+rVV10": 0.21, "HSE06-D3(BJ)": 0.31, "rev-vdW-DF2": 0.12, "RPBE": -0.49}, "agreement": "The slab's 3 methods with dispersion agree on the sign, and span 0.19 eV, or 90% of r²SCAN+rVV10's value. RPBE, without dispersion, has the opposite sign to r²SCAN+rVV10."}, {"quantity": "reaction energy before anything leaves", "definition": "The energy of the path's end less that of the surface before the step.", "eV": {"r²SCAN+rVV10": 0.53, "HSE06-D3(BJ)": 0.59, "rev-vdW-DF2": 0.48, "RPBE": 0.28}, "agreement": "The slab's 3 methods with dispersion agree on the sign, and span 0.11 eV, or 21% of r²SCAN+rVV10's value. RPBE, without dispersion, has the same sign as r²SCAN+rVV10.", "zero_point_term_to_add_eV": {"r²SCAN+rVV10": -0.04}}, {"quantity": "desorption energy of what leaves", "definition": "The energy of the products apart less that of the path's end. It includes the surface's relaxation afterwards, and no barrier to it was searched for.", "eV": {"r²SCAN+rVV10": 0.12, "HSE06-D3(BJ)": 0.14, "rev-vdW-DF2": 0.01, "RPBE": -0.47}, "agreement": "The slab's 3 methods with dispersion agree on the sign, and span 0.13 eV, or 108% of r²SCAN+rVV10's value. RPBE, without dispersion, has the opposite sign to r²SCAN+rVV10.", "zero_point_term_to_add_eV": {"r²SCAN+rVV10": -0.03}}], "notes": ["No rate is given, since the barrier or the vibrations that were calculated don't support one."], "states": {"about": "All of these are r²SCAN+rVV10's, unless a key names another method. An atom's number is its place in the cell, and a bonded neighbour is any atom within about 1.3 times the sum of the covalent radii, which at a saddle can be a mere contact. Energies count from the surface before the step, with any arriving gas far away. An imaginary wavenumber is from DFT's curvature along a direction that the optimiser's model gave, so its size is a lower limit. Stiff vibrations are the harmonic ones above 1300 cm⁻¹, of the atoms around the reacting bonds alone. A slab's gap and edges are those of the whole thin slab at its k-points, surface states and underside included, so they aren't the material's own. Where a molecule has no bound empty level, its LUMO is a state of its box. The dipole is the whole cell's, and is positive where its positive end is on top.", "in_order": [{"state": "the surface before the step", "is": "a minimum", "energy_eV": 0.0, "lengths_Å": {"H178–C189": 6.13, "O171–H178": 0.97, "Ga180–C189": 1.97, "H174–O171": 2.15, "O173–H174": 0.98}, "bonded_neighbours_Å": {"O171": "H178 0.97, Sn142 2.02", "O173": "H174 0.98, Ga180 2.03, Sn144 2.10", "H174": "O173 0.98", "H178": "O171 0.97", "Ga180": "O161 1.95, O173 2.03, C189 1.97, C182 1.97", "C189": "H194 1.09, H193 1.10, C188 1.53, Ga180 1.97"}, "bader_charges_e": {"O171": -1.24, "O173": -1.26, "H174": 0.61, "H178": 0.59, "Ga180": 1.51, "C189": -0.36}, "gap_eV": {"r²SCAN+rVV10": 0.9, "HSE06-D3(BJ)": 1.63}, "band_edges_from_the_vacuum_eV": {"r²SCAN+rVV10": {"highest_filled": -5.98, "lowest_empty": -5.08}, "HSE06-D3(BJ)": {"highest_filled": -6.53, "lowest_empty": -4.9}}, "dipole_e_Å": 0.07}, {"state": "the path's start", "is": "a minimum", "energy_eV": 0.21, "lengths_Å": {"H178–C189": 2.86, "O171–H178": 1.03, "Ga180–C189": 1.97, "H174–O171": 3.05, "O173–H174": 0.97}, "other_bonds_since_the_reactants": "H166–O171 formed, and O162–H166 parted"}, {"state": "the saddle", "is": "a saddle", "energy_eV": 1.23, "lengths_Å": {"H178–C189": 1.37, "O171–H178": 1.31, "Ga180–C189": 2.13, "H174–O171": 2.38, "O173–H174": 0.97}, "angles_deg": {"O171–H178–C189": 156, "Ga180–C189–H178": 79}, "imaginary_wavenumber_per_cm": 1152, "bonded_neighbours_Å": {"O171": "H166 0.97, Sn142 2.09", "O173": "H174 0.97, Ga180 1.94, Sn144 2.12", "H174": "O173 0.97", "H178": "C189 1.37", "Ga180": "O161 1.88, O173 1.94, C182 1.96, C189 2.13", "C189": "H194 1.10, H193 1.10, H178 1.37, C188 1.53, Ga180 2.13"}, "bader_charges_e": {"O171": -1.21, "O173": -1.26, "H174": 0.61, "H178": 0.46, "Ga180": 1.61, "C189": -0.5}, "gap_eV": {"r²SCAN+rVV10": 2.04, "HSE06-D3(BJ)": 2.95}, "dipole_e_Å": 0.53, "other_bonds_since_the_reactants": "H166–O171 formed, and O162–H166 parted"}, {"state": "the path's end", "is": "a minimum", "energy_eV": 0.53, "lengths_Å": {"H178–C189": 1.1, "O171–H178": 2.46, "Ga180–C189": 2.7, "H174–O171": 1.65, "O173–H174": 1.02}, "bonded_neighbours_Å": {"O171": "H166 0.96, Sn142 2.03", "O173": "H174 1.02, Ga180 1.86, Sn144 2.16", "H174": "O173 1.02", "H178": "C189 1.10", "Ga180": "O161 1.83, O173 1.86, C182 1.94", "C189": "H194 1.09, H193 1.09, H178 1.10, C188 1.52"}, "bader_charges_e": {"O171": -1.23, "O173": -1.29, "H174": 0.65, "H178": 0.0, "Ga180": 1.63, "C189": -0.02}, "gap_eV": {"r²SCAN+rVV10": 1.97, "HSE06-D3(BJ)": 3.03}, "dipole_e_Å": 0.61, "other_bonds_since_the_reactants": "H166–O171 formed, and O162–H166 parted"}, {"state": "the surface after the step", "is": "a minimum", "lengths_Å": {"H174–O171": 1.6, "O173–H174": 1.03}, "stiff_vibrations_per_cm": [1346, 1445, 2602, 3034, 3073, 3686], "bonded_neighbours_Å": {"O171": "H166 0.97, Sn142 2.02", "O173": "H174 1.03, Ga180 1.86, Sn144 2.09", "H174": "O173 1.03", "Ga180": "O173 1.86, O161 1.91, O170 2.11, C182 1.95"}, "bader_charges_e": {"O171": -1.22, "O173": -1.29, "H174": 0.65, "Ga180": 1.68}, "gap_eV": {"r²SCAN+rVV10": 2.11, "HSE06-D3(BJ)": 3.18}, "band_edges_from_the_vacuum_eV": {"r²SCAN+rVV10": {"highest_filled": -6.79, "lowest_empty": -4.68}, "HSE06-D3(BJ)": {"highest_filled": -7.66, "lowest_empty": -4.49}}, "dipole_e_Å": 0.37, "other_bonds_since_the_reactants": "H166–O171 and O170–Ga180 formed, and O162–H166 parted"}, {"state": "the leaving gas", "is": "a molecule of C₂H₆", "lengths_Å": {"H178–C189": 1.09}, "bonded_neighbours_Å": {"H178": "C189 1.09", "C189": "H194 1.09, H193 1.09, H178 1.09, C188 1.52"}, "bader_charges_e": {"H178": -0.02, "C189": 0.06}, "homo_lumo_gap_eV": {"r²SCAN+rVV10": 8.37, "HSE06-D3(BJ)": 8.77}}]}, "structures": {"about": "Positions in Å of the reacting groups and the atoms that hold them, with the vacuum along +z. The slab is periodic in its plane, so two bonded atoms may be printed a cell apart. The minima and saddles are r²SCAN+rVV10's.", "the path's start": "Sn142 3.28 6.46 18.43; Sn144 5.90 8.31 18.51; O161 4.07 10.93 19.80; H166 2.05 6.18 20.72; O171 2.76 6.83 20.49; O173 5.75 8.65 20.58; H174 5.59 7.82 21.04; H178 2.26 7.73 20.35; Ga180 4.66 10.14 21.46; C182 5.76 11.43 22.47; C188 3.83 8.09 23.34; C189 3.27 9.26 22.54; H190 4.10 7.25 22.70; H191 4.72 8.37 23.91; H192 3.11 7.70 24.07; H193 2.95 10.05 23.24; H194 2.38 8.98 21.99", "the saddle": "Sn142 3.29 6.48 18.50; Sn144 5.93 8.27 18.44; O161 4.06 10.85 19.81; H166 2.55 6.22 20.95; O171 3.28 6.75 20.58; O173 5.75 8.43 20.54; H174 5.51 7.54 20.86; H178 3.21 7.93 21.16; Ga180 4.57 9.79 21.28; C182 5.46 10.86 22.64; C188 3.25 8.21 23.50; C189 2.89 8.82 22.15; H190 3.43 7.14 23.40; H191 4.16 8.65 23.92; H192 2.46 8.34 24.23; H193 2.63 9.89 22.25; H194 1.90 8.50 21.79", "the path's end": "Sn142 3.29 6.47 18.53; Sn144 5.92 8.26 18.46; O161 4.07 10.94 19.81; H166 3.35 5.90 21.00; O171 3.48 6.72 20.53; O173 5.52 8.39 20.57; H174 4.81 7.68 20.71; H178 3.03 8.95 21.49; Ga180 4.94 10.07 21.16; C182 5.66 11.06 22.66; C188 3.32 8.22 23.53; C189 2.78 9.23 22.53; H190 2.95 7.22 23.30; H191 4.41 8.17 23.51; H192 3.02 8.47 24.54; H193 3.06 10.26 22.77; H194 1.69 9.23 22.47"}, "notes_on_the_results": {"doubts": ["By the path's start, O162–H166 parted too. The equation doesn't show that, and the energies include it.", "Another proposed path, which might be lower, came to nothing in DFT. The path has a hump, at which no saddle was found."]}, "run_times": ["search for the lowest product with the learned potential PET-MAD and D3(BJ), 2 runs (194 to 202 atoms): 851 to 1,613 s each on 16 vCPUs (Intel Xeon).", "first guesses at the step's saddles with the learned potential PET-MAD and D3(BJ), 2 runs (194 to 202 atoms): 723 to 778 s each on 16 vCPUs (Intel Xeon).", "relaxations with a learned potential, and not DFT, 2 runs (186 to 194 atoms): 22 to 63 s each on one shared H100.", "checks of the proposed structures with the learned potential PET-MAD and D3(BJ), 3 runs (194 to 202 atoms): 89 to 428 s each on 8 vCPUs (AMD EPYC, Intel Xeon).", "r²SCAN+rVV10 relaxation in our DFT code, with the learned potential PET-MAD choosing the steps, 11 runs (180 to 194 atoms): 73 to 891 s each on 16 vCPUs (AMD EPYC, Intel Xeon).", "r²SCAN+rVV10 single point in our DFT code, with a search for lower electronic states, 16 runs (180 to 194 atoms): 94 to 1,005 s each on 16 vCPUs (AMD EPYC, Intel Xeon, Intel Xeon 6975P-C, Intel Xeon Platinum 8488C).", "r²SCAN+rVV10 relaxation of a molecule in our DFT code, with the learned potential PET-MAD choosing the steps, 3 runs (8 to 22 atoms): 18 to 37 s each on 8 vCPUs (AMD EPYC).", "r²SCAN+rVV10 single point of a molecule in our DFT code, with a search for lower electronic states, 3 runs (8 to 22 atoms): 28 to 35 s each on 8 vCPUs (AMD EPYC, AMD EPYC 9755).", "relaxations with the learned potential PET-MAD and D3(BJ), 2 runs (186 to 194 atoms): 103 to 315 s each on 16 vCPUs (Intel Xeon).", "search for the step's paths with the learned potential PET-MAD and D3(BJ) (194 atoms): 12,160 s on 16 vCPUs (Intel Xeon).", "searches for saddles and their ends with a learned potential, and not DFT, 3 runs (194 atoms): 49 to 454 s each on one shared H100.", "turning groups about their bonds, with no energies: 3 s on 4 vCPUs (Intel Xeon).", "r²SCAN+rVV10 search for saddles and their ends in our DFT code, with the learned potential PET-MAD choosing the steps (194 atoms): 21,318 s on 16 vCPUs (AMD EPYC).", "rev-vdW-DF2 single point in our DFT code, with a search for lower electronic states, 2 runs (186 to 194 atoms): 61 to 367 s each on 16 vCPUs (AMD EPYC, Intel Xeon).", "RPBE single point in our DFT code, with a search for lower electronic states, 2 runs (186 to 194 atoms): 65 to 158 s each on 16 vCPUs (AMD EPYC, Intel Xeon).", "HSE06-D3(BJ) single point in our DFT code, with a search for lower electronic states, 2 runs (186 to 194 atoms): 21 to 23 s each on one H100.", "ωB97M-V single point in our DFT code, with a search for lower electronic states (186 atoms): 37 s on one H100.", "rev-vdW-DF2 single point of a molecule in our DFT code, with a search for lower electronic states (8 atoms): 15 s on 8 vCPUs (AMD EPYC).", "RPBE single point of a molecule in our DFT code, with a search for lower electronic states (8 atoms): 11 s on 8 vCPUs (Intel Xeon).", "HSE06-D3(BJ) single point of a molecule in our DFT code, with a search for lower electronic states (8 atoms): 24 s on 8 vCPUs (Intel Xeon).", "rev-vdW-DF2 single points on 3 structures in our DFT code, with a search for lower electronic states (194 atoms): 1,027 s on 16 vCPUs (Intel Xeon).", "RPBE single points on 3 structures in our DFT code, with a search for lower electronic states (194 atoms): 200 s on 16 vCPUs (AMD EPYC).", "HSE06-D3(BJ) single points on 3 structures in our DFT code, with a search for lower electronic states (194 atoms): 78 s on one H100.", "r²SCAN+rVV10 force constants by finite differences in our DFT code, 4 runs (186 to 194 atoms): 821 to 1,616 s each on 16 vCPUs (AMD EPYC).", "r²SCAN+rVV10 force constants by finite differences in our DFT code (8 atoms): 152 s on 8 vCPUs (AMD EPYC)."]}